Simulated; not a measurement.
{"formula": "MnSn3Br6Cl2", "space_group": "C2/m", "property": "band gap", "method": {"name": "HSE06, without phonons or spin–orbit coupling, but for the values that name the coupling", "program": "dft", "known_error": "We have no test on such magnets, and in our tests on 44 magnetic insulators of 3d metals HSE06 missed the measured gap by 0.7 eV on average."}, "notes": ["Whether the gap is direct is judged in the zone of the magnetic cell, which is twice as large as the crystal's primitive cell and folds its bands.", "Excitations within a partly filled d shell can absorb light far below this gap.", "That is with the moments along c, and is only an estimate, since a magnet's band edges may be other states in the two methods.", "The remaining notes are on the crystal's structure and ground state.", "r²SCAN+U+rVV10 can choose the wrong magnetic order, or give one to a crystal that really has none."], "values": {"band_gap_eV": 2.71, "gap_type": "indirect", "least_direct_gap_eV": 2.92, "band_gap_with_spin_orbit_eV": 2.62, "sizes_of_the_largest_moments_within_atomic_spheres_μB": {"Mn": 4.56}}, "structure": {"cell": {"a": 14.438, "b": 8.205, "c": 6.354, "beta": 92.74}, "sites": [["Mn", "2a", 0, 0, 0], ["Sn", "2d", 0, 0.5, 0.5], ["Sn", "4e", 0.25, 0.25, 0], ["Br", "4i", 0.1449, 0, 0.7491], ["Br", "8j", 0.0817, 0.2359, 0.2455], ["Cl", "4i", 0.3297, 0, 0.2608]], "relaxed_in": "r²SCAN+U+rVV10 (U = 1.7 eV on Mn)", "starting_structure": "a calculated one from the Alexandria database"}, "ground_state": {"method": "r²SCAN+U+rVV10", "program": "dft", "energy_above_hull_meV_per_atom": 77, "band_gap_eV": 2.28, "band_gap_with_spin_orbit_eV": 2.19, "magnetic_order": "antiferromagnetic"}, "notes_on_the_results": {"notes": ["The gap with spin–orbit coupling is HSE06's, less the 0.09 eV that the coupling takes from the gap in r²SCAN+U+rVV10 on this structure."]}, "run_times": {"this_property": ["HSE06 single point with band energies (24 atoms, 16 k-points, bands at 3 k-points, spin-polarised): 44 s on 32 vCPUs (Intel Xeon).", "PBEsol+U single point (24 atoms, 4 k-points, spin-polarised): 14 s on 4 vCPUs (Intel Xeon).", "HSE06 single point (24 atoms, 16 k-points, spin-polarised): 25 s on 32 vCPUs (Intel Xeon).", "Together these used 38 vCPU-minutes."]}}